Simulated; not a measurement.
{"formula": "Tl5Ce2F12", "space_group": "C2/m", "property": "orbital make-up of the electronic states", "method": {"name": "r²SCAN+U (U = 1 eV on Ce), with Löwdin's projections of the states", "program": "dft", "known_error": "We haven't tested it with a U on an f shell, and without a U another choice of orbitals often changes a share by 10 to 60% of itself, and typically moves a centre by 0.1 eV, or by 0.3 for an early metal's d and 0.7 for a metal's p."}, "notes": ["The DFT code projects the states on free atoms' orbitals, made orthogonal by Löwdin's method, and our own script averages over energy, so counts and shares are approximate.", "A shell's centre is the mean energy of the middle 80% of its filled states, over all its element's atoms, and its marks are the means around their 10% and 90% points. Its count includes its share of the bonds, so a formally empty shell has one too.", "What a shell has below the lowest energy that is counted, as in the 2s bands of N, O and F, is left out, so its count can be short.", "Energies are from the Fermi level, and states are counted down to −12 eV, or −17 for Tl 6s. A shell may have gaps between its marks, so its centre is a mean and needn't be a level. Weight in a distant band can pull a mark far out, and the centre too.", "The U lowers the filled states of the shell that it acts on and raises the empty ones, so these figures depend on its size.", "Densities of states are of both spins, and are converged to about 5%, except beside narrow peaks and in dips. Those at the Fermi level are averaged over about 0.1 eV, so beside a steep edge they take in its tail.", "Most metals' empty p shells aren't projected on, so their neighbours' counts and shares take in part of that weight.", "The d shell of Ce is wide enough to take in part of the neighbours' states, so its weight in the filled states and at the Fermi level can be too high.", "These states are calculated without spin–orbit coupling, which would split Ce 4f and Tl 6p.", "The remaining notes are on the crystal's structure and ground state.", "r²SCAN+U can choose the wrong magnetic order, or give one to a crystal that really has none."], "caution": "The crystal's structure or ground state is in some doubt; see the notes after the results.", "structure": {"cell": {"a": 13.862, "b": 8.173, "c": 6.658, "beta": 93.23}, "sites": [["Tl", "2a", 0, 0, 0], ["Tl", "4i", 0.2393, 0, 0.4595], ["Tl", "4i", 0.3337, 0, 0.962], ["Ce", "4h", 0, 0.2543, 0.5], ["F", "4i", 0.0686, 0, 0.6299], ["F", "4i", 0.4465, 0, 0.6517], ["F", "8j", 0.1125, 0.1933, 0.2738], ["F", "8j", 0.1199, 0.3103, 0.7338]], "relaxed_in": "r²SCAN+U (U = 1 eV on Ce)", "starting_structure": "a calculated one from the Alexandria database"}, "values": {"filled_shells": {"Tl 6s": {"electrons_per_atom": 1.8, "centre_eV": -3.96, "lower_mark_eV": -6.3, "upper_mark_eV": -2.0}, "Tl 6p": {"electrons_per_atom": 0.4, "centre_eV": -4.59, "lower_mark_eV": -6.1, "upper_mark_eV": -2.8}, "Ce 5d": {"electrons_per_atom": 1.1, "centre_eV": -5.29, "lower_mark_eV": -6.3, "upper_mark_eV": -4.1}, "Ce 4f": {"electrons_per_atom": 0.9, "centre_eV": -1.62, "lower_mark_eV": -4.8, "upper_mark_eV": 0.0}, "F 2p": {"electrons_per_atom": 5.5, "centre_eV": -4.3, "lower_mark_eV": -5.7, "upper_mark_eV": -3.3}}, "states_at_the_fermi_level_per_eV_per_atom": 0.53, "mean_states_per_eV_per_atom_in_ranges_from_the_fermi_level": {"−1.5 to 0 eV": 0.035, "−0.3 to 0 eV": 0.18, "0 to 0.3 eV": 0.18, "0 to 1.5 eV": 0.25}, "shares_at_the_fermi_level_percent": {"Ce 4f": 98, "F 2p": 2}, "states_at_the_fermi_level_per_eV_per_atom_of_its_element": {"Tl 6s": 0.0, "Tl 6p": 0.001, "Ce 5d": 0.001, "Ce 4f": 4.9, "F 2p": 0.014}}, "ground_state": {"method": "r²SCAN+U", "program": "dft", "energy_above_hull_meV_per_atom": 26, "magnetic_order": "ferromagnetic", "kind_of_order_is_decided_in_this_method": false}, "notes_on_the_results": {"notes": ["Within 1.5 eV of the Fermi level the density of states, per eV and atom and averaged over about 0.1 eV, is highest (1.24) at +1.30 eV. It stays above half of that from +1.18 to +1.43 eV. Unaveraged, it is under 0.002, as in a gap or a very light band, from about −1.73 to −0.07 eV.", "The remaining notes are on the crystal's structure and ground state.", "The magnetic order is undecided, since the lowest states are too close to rank with confidence.", "The electrons with a U may settle in several states, and this is the lowest that a search found in this cell.", "The crystal comes out as a metal with its U, which suits insulators: a U favours moments, and an order of charges or orbitals that would open a gap can be missed."]}, "run_times": {"this_property": ["r²SCAN+U single point with density of states (19 atoms, 150 k-points, 10×10×10 k-mesh for the density of states, spin-polarised): 4.0 min on 16 vCPUs (AMD EPYC)."]}}